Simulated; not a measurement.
{"subject": "A step of wet etching: the Si–Si bond of SiH–Si under the dimer of a nine-atom cage cut from Si(100) and capped with H, attacked in water by H₂O₂, as an oxidant, with 3 further water molecules", "context": "The cluster is a free molecule that stands for one site of silicon, with no lattice to hold it. The etchant is met in peroxide baths. Clusters and etchants are crossed systematically, so this needn't be a workable etch, and one step's rate isn't a film's etch rate.", "cluster_smiles": "[SiH2]1[SiH]2[SiH2][SiH]3[SiH2][SiH]1[SiH:1]([SiH2]2)[SiH2:2]3", "etchant_smiles": "[OH:3][OH:4]", "numbered_atoms": "1 is the centre, 2 leaves it, and 3 or an atom like it attacks, and parts from 4. Protons on N, O, S and halogens are free to move, so the names are of the starting forms.", "total_charge": 0, "method": {"search": "A learned potential (OrbMol-v2), with a correction for the solvent that we fitted to DFT, searched at random for the complexes, intermediates and saddles, with protons passing directly or by way of the other molecules. It kept only paths on which the named etchant breaks the named bond, though a water may bind the centre too, and which leave the cluster's other bonds whole. So an attack by another of the molecules, on another bond or on a capping group may be faster. Most of that search ran on a quicker network that we taught to copy the potential, which then refined the lowest. All structures are closed shells, so no path by way of radicals, or of the solid's own electrons and holes, was searched.", "structures_and_vibrations": "B3LYP-D4 in PySCF, in a C-PCM continuum of water with SMD's radii (but at least 2 Å for metals), then converged the lowest candidates, followed each saddle downhill to both its ends by relaxations in short steps, and gave the vibrations, by differences of its forces. Its basis is def2-SVP on H to F, and def2-TZVP on heavier atoms without the main groups' f functions, with diffuse functions on N, chalcogens and halogens. Every structure, vibration and energy here is from DFT or beyond. ", "energies": "Final energies are single points by PySCF, in the def2-TZVPD basis with density fitting, in SMD's continuum of water at 25 °C, with SMD18's radii for Br and I and at least 2 Å for each metal. Elements past Kr have def2's scalar-relativistic core potentials, and there is no other relativity, no spin–orbit coupling and no counterpoise correction. The second continuum is C-PCM, with 1.2 times the van der Waals radii (1.32 Å for H, and at least 2.4 Å for metals) and no surface tensions. The values in a vacuum are on the same structures. There most ions with two or more negative charges don't bind their last electrons, which only the basis holds in. CCSD(T) is a composite estimate of its basis limit in a vacuum, with ωB97M-V's solvation energy added: Hartree–Fock in quadruple zeta, MP2's correlation extrapolated from triple and quadruple zeta (both by PySCF), and Psi4's DLPNO-CCSD(T) less its local MP2 in triple zeta, with its normal cut-offs, but for a tight one on pairs and looser ones on triples. The bases are jun-cc-pV(n+d)Z for H, B to F and Al to Cl, cc-pwCVnZ for the d block, and aug-cc-pwCVnZ less its highest diffuse shell for the heavier p block, with core potentials from Cu on. The d block's outer cores and the heavier p block's d shells are correlated, and other cores are frozen. On 14 small reactions of ours, the local approximation was 0.014 eV (0.6% of their mean size) from canonical CCSD(T) on average, and at most 0.04 eV (3%), and bound every complex a little too weakly.", "charges_and_bond_orders": "Charges, Wiberg's bond orders (both in intrinsic atomic orbitals) and frontier levels are ωB97M-V's in SMD. Atoms are numbered by their lines in that point's own structure, and angles are in degrees.", "free_energies": "A free energy adds to each method's energy the zero-point and thermal terms of a rigid rotor and harmonic oscillator, with Grimme's free-rotor entropy for soft modes, at 1 mol/L. Each state is the lowest arrangement that was found for it, with no symmetry number or entropy of conformers, so values are for one bond. Changes of conformer and of hydrogen bonds, the moves of protons away from an intermediate's centre or within the reactants' and products' complexes, and a metal's uptake of water are all taken to be fast.", "barriers_and_rates": "The barrier is the largest rise in free energy along the path, from the separate reactants, their complex, or any intermediate that is reached before that rise's top. B3LYP-D4, with estimated thermal terms, judges which minima off the path are so reached. But where such a minimum seemed deep enough to raise the barrier, and its way in lay within about 30 kJ/mol of that top, ωB97M-V at 25 °C settles it for all methods. Every method's barrier is along the path that is lowest by ωB97M-V, which needn't be its own lowest. Rates are Eyring's, with no tunnelling or recrossing. The continuum is that of pure water at 25 °C at every temperature, which is a rough stand-in for a hot or concentrated bath, and its own entropy is counted in the energy. Bringing molecules together costs a gas's entropy here, so a barrier from the separate reactants probably grows too fast with temperature, by roughly 15 kJ/mol in 100 K, and these rates give no reliable activation energy."}, "known_errors": "These calculations missed their check against measurements, in every method. On 31 measured rates of molecules in water, ωB97M-V's barriers are 13 kJ/mol (17%) off on average, which is over a hundredfold in rate. It orders 49 of 53 clearly different pairs of molecules' rates rightly, but its differences are about as far off as the measured ones are large. Against 19 etch rates of Si, Ge and their compounds, each taken as one site's barrier, it's 27 kJ/mol (30%) off, and orders only 16 of 21 clear pairs rightly, so it doesn't predict selectivities. Its 22 activation energies are 30 kJ/mol (51%) too low on average. No molecule tested an oxidation, fluoride's attack on Si, or any bond of Si or Ge but Si–O, and nothing tested HfO₂, ZrO₂, a low-k film or any III–V compound but AlN. For Si–Si and Si–H bonds, ωB97M-V's barriers are 4 kJ/mol (5%) off on average against five etch rates of silicon, in baths with no oxidant. In our oxidations by peroxides, ωB97M-V is on average 14 kJ/mol (about 12% of the barrier) above CCSD(T) at 100 highest saddles whose O–O is over 1.7 Å, by up to 49, but on average level with it at 292 shorter ones. So a barrier with a long O–O is probably too high, and its choice between two mechanisms with unlike O–O lengths is unreliable. The products' complex is the lowest oxidised form that was found, which may lie further steps beyond the last saddle. In our own tests, three new searches in place of the one, with an earlier and less thorough way of following them up, moved 102 barriers by 4 kJ/mol (6%) on average, 13 of them by over 10, and by at most 26. Converging and vibrating the structures again in a triple-zeta basis on every atom moved 21 smaller cases' barriers by 1.2 kJ/mol (1.4%) on average, and by at most 4. The forces leave out the grid's response. Adding it, on a finer grid, moved 34 structures' free energies by 0.3 kJ/mol on average (0.4% of a typical barrier), and by at most 3.", "separate_reactants": {"about": "The zero of every level is the cluster alone at 1 mol/L, and the etchant together with its waters at 1 mol/L, each in the continuum.", "cluster": {"centre": "Si8", "centre's_charge": 0.04, "centre's_neighbours": [{"atoms": "Si8–Si7", "group": "SiH₂(Si), which leaves", "length_ang": 2.353, "bond_order": 0.99, "charge": 0.24}, {"atoms": "Si8–Si4", "group": "SiH(Si)(Si)", "length_ang": 2.376, "bond_order": 0.98, "charge": 0.05, "angle_from_the_leaving_atom": 105}, {"atoms": "Si8–Si9", "group": "SiH₂(Si)", "length_ang": 2.353, "bond_order": 0.99, "charge": 0.24, "angle_from_the_leaving_atom": 105}, {"atoms": "Si8–H21", "group": "H", "length_ang": 1.489, "bond_order": 0.96, "charge": -0.08, "angle_from_the_leaving_atom": 114}], "highest_filled_eV": -8.945, "lowest_empty_eV": 0.28}, "etchant_with_its_waters": {"molecules": "H₂O₂ + 3 H₂O", "highest_filled_eV": -10.452}}, "mechanism": "oxidation in several steps", "lowest_path_found": [{"point": "the reactants' complex", "molecules": "Si₉H₁₄ + H₂O₂ + 3 H₂O", "free_energy_at_25_C_kJ_per_mol": {"ωB97M-V": 26.3, "PBE0-D3(BJ)": 28.7, "r²SCAN-D4": 27.6, "LC-ωPBE-D3(BJ)": 27.6, "ωB97M-V in C-PCM": 31.1}, "energy_without_thermal_terms_by_ωB97M-V_kJ_per_mol": -24.5, "centre": "Si7", "centre's_charge": 0.06, "centre's_neighbours": [{"atoms": "Si7–Si9", "group": "SiH₂(Si), which leaves", "length_ang": 2.352, "bond_order": 0.99, "charge": 0.24}, {"atoms": "Si7–Si6", "group": "SiH(Si)(Si)", "length_ang": 2.372, "bond_order": 0.98, "charge": 0.05, "angle_from_the_leaving_atom": 105}, {"atoms": "Si7–Si8", "group": "SiH₂(Si)", "length_ang": 2.355, "bond_order": 0.98, "charge": 0.23, "angle_from_the_leaving_atom": 104}, {"atoms": "Si7–H24", "group": "H", "length_ang": 1.487, "bond_order": 0.96, "charge": -0.08, "angle_from_the_leaving_atom": 114}]}, {"point": "saddle 1", "what": "Between the two ends of its descents, Si9–O11 forms, H30 moves from O11 to O14 and H36 moves from O14 to O12.", "unstable_mode_per_cm": "451i", "that_mode_mostly_changes": ["O14–H36", "O12–H36"], "free_energy_at_25_C_kJ_per_mol": {"ωB97M-V": 95.6, "PBE0-D3(BJ)": 88.2, "r²SCAN-D4": 75.6, "LC-ωPBE-D3(BJ)": 101.4, "ωB97M-V in C-PCM": 103.0}, "energy_without_thermal_terms_by_ωB97M-V_kJ_per_mol": 47.9, "note": "By ωB97M-V, with the thermal terms, it lies under a neighbouring minimum, and so is no barrier from that side.", "centre": "Si7", "centre's_charge": -0.01, "centre's_neighbours": [{"atoms": "Si7–Si9", "group": "SiH₂(O)(Si), which leaves", "length_ang": 2.373, "bond_order": 0.92, "charge": 0.48}, {"atoms": "Si7–Si6", "group": "SiH(Si)(Si)", "length_ang": 2.37, "bond_order": 0.97, "charge": 0.04, "angle_from_the_leaving_atom": 110}, {"atoms": "Si7–Si8", "group": "SiH₂(Si)", "length_ang": 2.359, "bond_order": 0.99, "charge": 0.23, "angle_from_the_leaving_atom": 104}, {"atoms": "Si7–H24", "group": "H", "length_ang": 1.491, "bond_order": 0.95, "charge": -0.1, "angle_from_the_leaving_atom": 116}], "other_changing_bonds": [{"atoms": "Si9–O11", "length_ang": 1.974, "bond_order": 0.32}, {"atoms": "O11–H30", "length_ang": 1.568, "bond_order": 0.17}, {"atoms": "O12–H36", "length_ang": 1.168, "bond_order": 0.46}, {"atoms": "O14–H30", "length_ang": 1.022, "bond_order": 0.67}, {"atoms": "O14–H36", "length_ang": 1.256, "bond_order": 0.38}]}, {"point": "intermediate 1", "what": "an intermediate with the bond whole", "molecules": "Si₉H₁₅O₂⁻ + H₃O⁺ + 2 H₂O", "free_energy_at_25_C_kJ_per_mol": {"ωB97M-V": 97.6, "PBE0-D3(BJ)": 91.3, "r²SCAN-D4": 79.0, "LC-ωPBE-D3(BJ)": 104.9, "ωB97M-V in C-PCM": 105.7}, "energy_without_thermal_terms_by_ωB97M-V_kJ_per_mol": 46.0, "centre": "Si7", "centre's_charge": -0.01, "centre's_neighbours": [{"atoms": "Si7–Si9", "group": "SiH₂(O)(Si), which leaves", "length_ang": 2.374, "bond_order": 0.91, "charge": 0.5}, {"atoms": "Si7–Si6", "group": "SiH(Si)(Si)", "length_ang": 2.37, "bond_order": 0.97, "charge": 0.04, "angle_from_the_leaving_atom": 110}, {"atoms": "Si7–Si8", "group": "SiH₂(Si)", "length_ang": 2.359, "bond_order": 0.99, "charge": 0.23, "angle_from_the_leaving_atom": 104}, {"atoms": "Si7–H24", "group": "H", "length_ang": 1.491, "bond_order": 0.95, "charge": -0.1, "angle_from_the_leaving_atom": 116}]}, {"point": "saddle 2", "what": "Between the two ends of its descents, Si7–O11 forms, Si7–Si9 breaks, O10–O11 breaks, H30 moves from O14 to O10 and H35 moves from O13 to O14.", "unstable_mode_per_cm": "493i", "that_mode_mostly_changes": ["O10–O11", "Si7–O11"], "free_energy_at_25_C_kJ_per_mol": {"ωB97M-V": 132.3, "PBE0-D3(BJ)": 113.8, "r²SCAN-D4": 77.4, "LC-ωPBE-D3(BJ)": 156.1, "ωB97M-V in C-PCM": 138.2}, "energy_without_thermal_terms_by_ωB97M-V_kJ_per_mol": 82.4, "centre": "Si7", "centre's_charge": 0.02, "centre's_neighbours": [{"atoms": "Si7–Si9", "group": "SiH₂(O)(Si), which leaves", "length_ang": 2.472, "bond_order": 0.7, "charge": 0.59}, {"atoms": "Si7–Si6", "group": "SiH(Si)(Si)", "length_ang": 2.372, "bond_order": 0.96, "charge": 0.03, "angle_from_the_leaving_atom": 108}, {"atoms": "Si7–Si8", "group": "SiH₂(Si)", "length_ang": 2.362, "bond_order": 0.98, "charge": 0.23, "angle_from_the_leaving_atom": 102}, {"atoms": "Si7–O11", "group": "O(O)(Si)", "length_ang": 2.523, "bond_order": 0.17, "charge": -0.57, "hydrogen_bonds_accepted": 1, "angle_from_the_leaving_atom": 42}, {"atoms": "Si7–H24", "group": "H", "length_ang": 1.491, "bond_order": 0.94, "charge": -0.1, "angle_from_the_leaving_atom": 123}], "other_changing_bonds": [{"atoms": "O10–O11", "length_ang": 1.649, "bond_order": 0.78}, {"atoms": "O13–H35", "length_ang": 1.064, "bond_order": 0.58}, {"atoms": "O14–H35", "length_ang": 1.43, "bond_order": 0.25}]}, {"point": "the products' complex", "molecules": "Si₉H₁₄O + 4 H₂O", "free_energy_at_25_C_kJ_per_mol": {"ωB97M-V": -449.8, "PBE0-D3(BJ)": -428.7, "r²SCAN-D4": -440.6, "LC-ωPBE-D3(BJ)": -442.6, "ωB97M-V in C-PCM": -447.7}, "energy_without_thermal_terms_by_ωB97M-V_kJ_per_mol": -508.0, "centre": "Si7", "centre's_charge": 0.68, "centre's_neighbours": [{"atoms": "Si7–Si9", "group": "SiH₂(O)(Si), which leaves", "length_ang": 3.108, "bond_order": 0, "charge": 0.85}, {"atoms": "Si7–Si6", "group": "SiH(Si)(Si)", "length_ang": 2.369, "bond_order": 0.95, "charge": -0.01}, {"atoms": "Si7–Si8", "group": "SiH₂(Si)", "length_ang": 2.363, "bond_order": 0.95, "charge": 0.19}, {"atoms": "Si7–O10", "group": "O(Si)", "length_ang": 1.676, "bond_order": 0.7, "charge": -0.99, "hydrogen_bonds_accepted": 1}, {"atoms": "Si7–H24", "group": "H", "length_ang": 1.484, "bond_order": 0.93, "charge": -0.12}], "imaginary_modes_counted_as_real_per_cm": ["12i"]}], "barrier": {"at_25_C_kJ_per_mol": {"ωB97M-V": 132.3, "PBE0-D3(BJ)": 113.8, "r²SCAN-D4": 79.0, "LC-ωPBE-D3(BJ)": 156.1, "ωB97M-V in C-PCM": 138.2}, "range_over_the_methods_kJ_per_mol": 77.1, "that_range_as_percent_of_ωB97M-V's_barrier": 58, "by_ωB97M-V_it_runs": "from the separate reactants to saddle 2", "its_parts_by_ωB97M-V_kJ_per_mol": {"energy_in_a_vacuum": 70.1, "the_continuum": 12.3, "zero_point_energy": -3.7, "thermal_enthalpy": -1.3, "minus_T_times_entropy": 54.9}, "the_same_rise_by_the_structures'_B3LYP-D4_kJ_per_mol": 125.0}, "rates": [{"celsius": 25, "barrier_by_ωB97M-V_kJ_per_mol": 132.3, "log10_of_the_rate_per_second_with_1_mol_per_L_of_etchant": {"ωB97M-V": -10.4, "PBE0-D3(BJ)": -7.1, "r²SCAN-D4": -1.0, "LC-ωPBE-D3(BJ)": -14.6, "ωB97M-V in C-PCM": -11.4}, "log10_of_the_dilute_rate_constant_from_the_separate_reactants_by_ωB97M-V_L_per_mol_s": -10.4}, {"celsius": 80, "barrier_by_ωB97M-V_kJ_per_mol": 143.2, "log10_of_the_rate_per_second_with_1_mol_per_L_of_etchant": {"ωB97M-V": -8.3, "PBE0-D3(BJ)": -5.6, "r²SCAN-D4": -0.3, "LC-ωPBE-D3(BJ)": -11.8, "ωB97M-V in C-PCM": -9.2}}], "another_path": {"mechanism": "oxidation in one step", "points": ["the reactants' complex", {"point": "saddle 3", "what": "Between the two ends of its descents, Si7–O11 forms, Si9–O11 forms, Si7–Si9 breaks, O10–O11 breaks, H30 moves from O14 to O12, H31 moves from O12 to O10 and H36 moves from O11 to O14.", "unstable_mode_per_cm": "513i", "that_mode_mostly_changes": ["O10–O11", "Si7–O11"], "free_energy_at_25_C_kJ_per_mol": {"ωB97M-V": 133.7, "PBE0-D3(BJ)": 114.6, "r²SCAN-D4": 78.0, "LC-ωPBE-D3(BJ)": 158.8, "ωB97M-V in C-PCM": 139.7}, "energy_without_thermal_terms_by_ωB97M-V_kJ_per_mol": 83.8, "centre": "Si7", "centre's_charge": 0.01, "centre's_neighbours": [{"atoms": "Si7–Si9", "group": "SiH₂(O)(Si), which leaves", "length_ang": 2.483, "bond_order": 0.69, "charge": 0.6}, {"atoms": "Si7–Si6", "group": "SiH(Si)(Si)", "length_ang": 2.371, "bond_order": 0.96, "charge": 0.03, "angle_from_the_leaving_atom": 108}, {"atoms": "Si7–Si8", "group": "SiH₂(Si)", "length_ang": 2.361, "bond_order": 0.98, "charge": 0.23, "angle_from_the_leaving_atom": 102}, {"atoms": "Si7–O11", "group": "O(O)(Si)", "length_ang": 2.536, "bond_order": 0.17, "charge": -0.56, "hydrogen_bonds_accepted": 1, "angle_from_the_leaving_atom": 42}, {"atoms": "Si7–H24", "group": "H", "length_ang": 1.491, "bond_order": 0.94, "charge": -0.1, "angle_from_the_leaving_atom": 123}], "other_changing_bonds": [{"atoms": "O10–O11", "length_ang": 1.671, "bond_order": 0.77}, {"atoms": "O11–H36", "length_ang": 1.533, "bond_order": 0.18}, {"atoms": "O14–H30", "length_ang": 1.023, "bond_order": 0.66}, {"atoms": "O14–H36", "length_ang": 1.034, "bond_order": 0.65}]}, "the products' complex"], "barrier_at_25_C_kJ_per_mol": {"ωB97M-V": 133.7, "PBE0-D3(BJ)": 114.6, "r²SCAN-D4": 78.0, "LC-ωPBE-D3(BJ)": 158.8, "ωB97M-V in C-PCM": 139.7}}, "net_reaction": {"about": "That bond's reaction with the neutral reagent, between separate molecules in the continuum with no explicit water, each at 1 mol/L but for water, which is pure. The path's own products may differ from these, as by taking up water. Against eight measured equilibria, ωB97M-V's net reactions are 28 kJ/mol (109%) too favourable for the four in which HF replaces a borate's OH, and 6 (47%) off on average for the rest.", "smiles": "OO + [SiH2]1[SiH]2[SiH2][SiH]3[SiH2][SiH]1[SiH2][SiH]3[SiH2]2 >> O + O1[SiH2][SiH]2[SiH2][SiH]3[SiH2][SiH]1[SiH]([SiH2]2)[SiH2]3", "free_energy_at_25_C_kJ_per_mol": {"ωB97M-V": -472.0, "PBE0-D3(BJ)": -446.9, "r²SCAN-D4": -461.6, "LC-ωPBE-D3(BJ)": -462.8, "CCSD(T)": -476.9, "ωB97M-V in C-PCM": -473.8}, "energy_without_thermal_terms_by_ωB97M-V_kJ_per_mol": -488.5}, "other_saddles_or_held_points": {"about": "These are the structures' own B3LYP-D4 energies, with no thermal terms, above the reactants' complex. None is on the paths above.", "list": [{"between": ["the products' complex", "an adduct"], "is_a_saddle": true, "energy_kJ_per_mol": 96.0, "changing_bonds_ang": ["Si–Si 2.46", "Si–O 1.81", "Si–O 2.57", "O–O 1.62", "O–H 1.48", "O–H 1.04"]}]}, "starts_in_the_search": 7553, "series": ["A bond under the dimer of a nine-atom cage cut from Si(100) and capped with H, in which what changes is the centre's groups", "Si–Si bonds of a centre with H in cages cut from silicon, in which what changes is the site", "SiH–Si under the dimer of a nine-atom cage cut from Si(100) and capped with H with each etchant"], "structures_ang": {"the separate cluster": ["Si 0.179 0.973 -2.211", "Si -1.474 -0.580 -1.582", "Si -2.588 0.202 0.332", "Si -0.836 0.200 1.903", "Si 0.384 2.157 1.434", "Si 1.636 1.467 -0.430", "Si 2.528 -0.532 0.420", "Si 0.584 -1.581 1.232", "Si -0.446 -2.489 -0.679", "H 0.963 0.425 -3.353", "H -0.476 2.228 -2.677", "H -2.379 -0.870 -2.729", "H -3.673 -0.747 0.709", "H -3.185 1.555 0.165", "H -1.294 0.101 3.315", "H 1.299 2.521 2.551", "H -0.507 3.316 1.160", "H 2.668 2.452 -0.860", "H 3.221 -1.360 -0.605", "H 3.495 -0.233 1.513", "H 0.843 -2.577 2.307", "H 0.540 -3.127 -1.593", "H -1.480 -3.500 -0.323"], "the reactants' complex": ["Si 0.792 2.336 2.789", "Si -0.743 1.015 3.981", "Si -2.702 0.723 2.709", "Si -2.228 -0.118 0.561", "Si -0.661 1.307 -0.452", "Si 1.214 0.961 0.926", "Si 1.004 -1.254 1.749", "Si 0.455 -1.004 4.026", "Si -0.971 -2.089 0.782", "O 2.026 -1.227 -1.546", "O 1.838 -2.309 -2.484", "O 2.388 0.853 -3.217", "O -0.029 0.697 -4.588", "O -0.625 -1.760 -3.426", "H 2.011 2.550 3.619", "H 0.257 3.668 2.398", "H -1.080 1.550 5.331", "H -3.410 2.028 2.583", "H -3.615 -0.214 3.423", "H -3.487 -0.287 -0.218", "H -0.433 0.920 -1.866", "H -1.092 2.733 -0.424", "H 2.517 1.237 0.263", "H 2.203 -2.104 1.523", "H -0.335 -2.153 4.546", "H 1.666 -0.850 4.881", "H -0.746 -2.716 -0.547", "H -1.629 -3.093 1.663", "H 2.221 -0.454 -2.145", "H 0.904 -2.162 -2.801", "H 1.572 0.843 -3.769", "H 3.118 0.736 -3.844", "H -0.021 0.710 -5.558", "H -0.623 1.420 -4.329", "H -1.257 -1.620 -2.704", "H -0.500 -0.873 -3.834"], "saddle 1": ["Si 3.879 -0.960 -0.881", "Si 2.218 -2.252 -1.921", "Si 1.247 -0.997 -3.656", "Si 0.330 0.998 -2.810", "Si 2.148 2.189 -1.939", "Si 2.608 0.845 -0.068", "Si 0.509 -0.094 0.505", "Si 0.641 -2.345 -0.186", "Si -1.197 0.832 -0.860", "O -3.684 1.176 0.521", "O -2.308 0.766 0.770", "O -2.117 -0.218 4.304", "O -2.585 -1.545 2.148", "O -1.814 1.839 3.066", "H 4.523 -1.731 0.220", "H 4.955 -0.518 -1.812", "H 2.700 -3.587 -2.380", "H 0.181 -1.838 -4.279", "H 2.272 -0.773 -4.720", "H -0.230 1.731 -3.996", "H 1.732 3.555 -1.501", "H 3.360 2.357 -2.794", "H 3.256 1.545 1.077", "H 0.278 -0.033 1.977", "H -0.678 -2.872 -0.632", "H 1.124 -3.224 0.918", "H -1.500 2.295 -0.933", "H -2.188 -0.065 -1.518", "H -3.598 2.136 0.371", "H -1.949 1.487 2.116", "H -2.364 -0.843 3.531", "H -2.891 -0.158 4.889", "H -3.479 -1.901 2.031", "H -2.528 -0.753 1.547", "H -0.893 2.144 3.122", "H -1.956 0.810 3.773"], "intermediate 1": ["Si 3.866 -0.960 -0.855", "Si 2.219 -2.256 -1.913", "Si 1.264 -1.002 -3.656", "Si 0.326 0.984 -2.811", "Si 2.134 2.184 -1.930", "Si 2.583 0.842 -0.055", "Si 0.482 -0.102 0.503", "Si 0.624 -2.351 -0.195", "Si -1.224 0.822 -0.866", "O -3.704 1.165 0.486", "O -2.326 0.757 0.740", "O -2.031 -0.272 4.254", "O -2.589 -1.492 2.147", "O -1.800 1.911 3.073", "H 4.501 -1.729 0.253", "H 4.951 -0.516 -1.774", "H 2.709 -3.590 -2.365", "H 0.208 -1.847 -4.293", "H 2.300 -0.773 -4.708", "H -0.225 1.716 -4.002", "H 1.710 3.548 -1.495", "H 3.353 2.358 -2.773", "H 3.220 1.544 1.096", "H 0.250 -0.052 1.975", "H -0.690 -2.878 -0.656", "H 1.095 -3.233 0.912", "H -1.517 2.286 -0.959", "H -2.201 -0.075 -1.547", "H -3.628 2.134 0.405", "H -1.935 1.560 2.142", "H -2.315 -0.867 3.426", "H -2.773 -0.246 4.884", "H -3.499 -1.822 2.087", "H -2.538 -0.703 1.531", "H -0.892 2.253 3.098", "H -1.910 0.700 3.840"], "saddle 2": ["Si 3.642 -2.002 1.306", "Si 1.807 -2.610 2.637", "Si 0.976 -0.696 3.714", "Si 0.361 0.912 2.114", "Si 2.318 1.491 0.971", "Si 2.641 -0.509 -0.212", "Si 0.459 -1.367 -0.568", "Si 0.231 -3.134 0.982", "Si -1.168 0.286 0.288", "O -3.326 -0.044 -1.688", "O -1.792 -0.439 -1.231", "O -0.667 0.756 -3.365", "O -1.480 3.086 -2.985", "O -3.599 2.598 -1.770", "H 4.749 -1.375 2.082", "H 4.198 -3.200 0.614", "H 2.095 -3.721 3.590", "H 1.995 -0.180 4.676", "H -0.210 -1.099 4.527", "H -0.180 2.093 2.864", "H 3.511 1.853 1.788", "H 2.064 2.621 0.029", "H 3.414 -0.369 -1.480", "H 0.401 -1.942 -1.943", "H -1.152 -3.217 1.530", "H 0.537 -4.448 0.345", "H -1.281 1.717 -0.134", "H -2.328 -0.123 1.140", "H -3.818 -0.528 -1.002", "H -3.556 1.600 -1.685", "H -1.079 0.238 -2.617", "H -1.023 0.377 -4.183", "H -0.859 3.531 -2.381", "H -1.103 2.115 -3.178", "H -2.396 2.940 -2.463", "H -4.382 2.788 -2.311"], "the products' complex": ["Si -1.358 -1.976 2.591", "Si -1.419 -3.477 0.782", "Si 0.776 -3.867 0.040", "Si 1.899 -1.874 -0.503", "Si 1.708 -0.322 1.248", "Si -0.603 -0.005 1.550", "Si -1.584 -0.064 -0.606", "Si -2.583 -2.196 -0.804", "Si 0.896 -0.787 -2.334", "O -0.392 0.112 -1.771", "O 2.344 3.361 -0.824", "O -0.047 2.936 -2.144", "O -1.368 3.906 0.063", "O 0.963 3.868 1.507", "H -2.722 -1.806 3.163", "H -0.442 -2.413 3.679", "H -2.086 -4.769 1.103", "H 0.754 -4.755 -1.155", "H 1.535 -4.567 1.114", "H 3.319 -2.181 -0.834", "H 2.387 0.944 0.864", "H 2.332 -0.824 2.503", "H -0.910 1.234 2.314", "H -2.545 1.044 -0.829", "H -2.489 -2.723 -2.192", "H -4.017 -2.101 -0.417", "H 0.401 -1.735 -3.365", "H 1.832 0.171 -2.971", "H -0.178 1.969 -2.137", "H 2.832 2.528 -0.742", "H -0.986 3.530 -0.771", "H 0.849 3.063 -1.746", "H -2.064 3.286 0.327", "H 0.065 3.850 1.091", "H 0.964 3.133 2.139", "H 1.938 3.505 0.067"], "saddle 3": ["Si 1.579 -3.787 -0.285", "Si 3.327 -2.263 0.082", "Si 3.050 -1.276 2.194", "Si 0.957 -0.213 2.311", "Si -0.660 -1.880 2.051", "Si -0.300 -2.372 -0.214", "Si 0.447 -0.333 -1.166", "Si 2.775 -0.588 -1.463", "Si 0.353 1.430 0.579", "O -0.433 3.769 -0.977", "O -0.181 2.117 -0.986", "O -3.090 4.125 -1.350", "O -3.607 -0.121 -0.197", "O -2.578 1.651 -1.762", "H 1.520 -4.869 0.737", "H 1.728 -4.433 -1.621", "H 4.686 -2.847 -0.101", "H 4.146 -0.281 2.390", "H 3.217 -2.309 3.258", "H 0.858 0.417 3.669", "H -2.027 -1.306 2.240", "H -0.561 -3.088 2.916", "H -1.479 -2.935 -0.930", "H -0.186 -0.185 -2.508", "H 3.510 0.682 -1.207", "H 3.087 -1.014 -2.858", "H 1.509 2.353 0.772", "H -0.846 1.866 1.365", "H 0.133 3.986 -1.737", "H -2.978 2.577 -1.600", "H -2.113 4.173 -1.169", "H -3.524 4.339 -0.510", "H -3.167 -0.153 0.669", "H -4.546 0.027 0.004", "H -3.012 0.980 -1.125", "H -1.592 1.763 -1.470"]}, "run_times": ["search by a learned potential (OrbMol-v2) plus a model of solvation (36 atoms): 1,187 s on 32 vCPUs (AMD EPYC).", "convergence of saddles, with the descents to their ends, by B3LYP-D4 in C-PCM water, in PySCF, 5 runs (36 atoms): 1,307 to 2,307 s each on 16 vCPUs (AMD EPYC, Intel Xeon).", "relaxation of the lowest candidates by B3LYP-D4 in C-PCM water, in PySCF, 6 runs (23 to 36 atoms): 46 to 1,443 s each on 16 vCPUs (AMD EPYC, Intel Xeon).", "vibrations by B3LYP-D4 in C-PCM water, in PySCF, 14 runs (23 to 36 atoms): 396 to 1,469 s each on 32 vCPUs (AMD EPYC, Intel Xeon).", "search by a learned potential (OrbMol-v2) plus a model of solvation, 3 runs (13 to 24 atoms): 33 to 214 s each on 16 vCPUs (AMD EPYC).", "relaxation of the lowest candidates by B3LYP-D4 in C-PCM water, in PySCF, 3 runs (3 to 13 atoms): 17 to 130 s each on 4 vCPUs (AMD EPYC).", "vibrations by B3LYP-D4 in C-PCM water, in PySCF, 3 runs (3 to 13 atoms): 7 to 184 s each on 4 vCPUs (AMD EPYC, Intel Xeon).", "search by a learned potential (OrbMol-v2) plus a model of solvation, 2 runs (3 to 4 atoms): 10 to 60 s each on 4 vCPUs (AMD EPYC).", "def2-TZVPD single points in PySCF, in four functionals in SMD water, and in ωB97M-V also in C-PCM and a vacuum, 6 runs (36 atoms): 1,133 to 1,758 s each on 8 vCPUs (AMD EPYC, Intel Xeon).", "def2-TZVPD single points in PySCF, in four functionals in SMD water, and in ωB97M-V also in C-PCM and a vacuum, 5 runs (3 to 24 atoms): 18 to 607 s each on 4 vCPUs (AMD EPYC, Intel Xeon)."]}